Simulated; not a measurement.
{"property": "core-level binding energies and their shifts (XPS)", "surface": "bare monoclinic ZrO₂(-111)", "species": "Hhfac (hexafluoroacetylacetone (enol)), after a reaction on the surface. It is split into C5HF6O2 (bonded to the surface's Zr) and H (bonded to the surface's O). Within the adsorbate 1 O–H bond opened.", "structure_from": "r²SCAN+rVV10 in our DFT code relaxed it, after a search with a learned potential. That search was for the whole adsorbate and met this product on the way, so other products may lie lower, and the barrier to it wasn't calculated. In that functional it lies at -2.81 eV from the clean slab and the free adsorbate.", "series": ["Core levels of the products of the adsorption of the β-diketones on bare monoclinic ZrO₂(-111), changing the end groups", "Core levels of the products of the adsorption of Hhfac on bare oxides, changing the oxide", "Core levels of the products of the adsorption of Hhfac on monoclinic ZrO₂(-111), changing how the surface is ended"], "slab": "The slab was cut from the bulk crystal, with 3 trilayers, of which the lowest is held. Its back is bare and relaxed. Here its cell has 74 O, 36 Zr, 5 C, 6 F and 2 H in all, on 1.33 nm², which makes 0.75 of the added species per nm².", "definition": "A binding energy is the energy that takes one electron out of that atom's core shell, with the other electrons relaxed and the nuclei held, as in the main line of an X-ray photoelectron spectrum (XPS). It counts from the clean face's vacuum level, with the substrate's own lines held where they are on the clean face, as spectra are aligned in practice. A measured spectrum counts from the sample's Fermi level, and so lies several eV lower, so it's the distances between the lines here, the substrate's included, that compare with one. A shift is this line less the other, so that a positive one is a higher binding energy. Its initial-state part is the change in the depth of the shell's Kohn–Sham level without a hole, and its final-state part is the rest, which is negative where the hole is better screened. Satellites, multiplets and vibrations are left out.", "method": "Plane-wave PAW DFT in VASP 6.6.1, in r²SCAN, HSE06 and PBEsol, all on that one structure, with a cutoff of 450 eV, real-space projectors, Gaussian smearing of 0.05 eV, the Γ point, and the Coulomb kernel cut off across the vacuum. The PAW files are O, Zr_sv, C, F and H. Each energy is the difference of two self-consistent total energies, with and without the hole (ΔSCF). The hole is spherical and has no spin, and the rest of the core is frozen. The runs have no spin. The electron leaves the slab. Our own classical correction turns the thin slab, with a hole in every cell, into a thick solid with one hole. It treats the hole as a charge in a layered dielectric (after Komsa and Pasquarello, Phys. Rev. Lett. 110, 095505, 2013), whose permittivity is the slab's own answer to a field in r²SCAN. With a hole the bands' fillings are held, with few or no empty bands, so VASP's warnings of too few bands and of their order are expected. The energy is minimised until a step gains under 3 meV, or for at most 16 steps (twice, if those still gain over 30), in PBEsol from the ground state's orbitals, and then in each other functional from the last one's. That aims at the state which grows out of the ground state, though where the hole pulls an empty level down, electrons can drift into it. Charges are Bader's, from critic2, and count the hole's own. They're only a rough guide to a shift, since a hole makes its atom's basin swell, and the border between two atoms of one element moves easily. So a species' gain of Bader electrons overstates what the hole draws from the slab, most of all where its atom is bonded to the surface. A bond here is a distance within about 0.4 Å of the sum of two covalent radii.", "scale": "The calculation gives only differences, so each functional is made to match one measured line of each element, which no shift depends on: O 1s at 539.9 eV in H2O gas (as given by Ozaki et al., 2016); F 1s at 694.31 eV in HF gas (as given by Beach, 1985); C 1s at 290.84 eV in CH4 gas (as given by Wang and Chong, 2025); Zr 3d5/2 at 178.8 eV from the Fermi level in zirconium (as given by the X-Ray Data Booklet), with HSE06 made to match r²SCAN on ZrCl4 gas instead. ", "known_errors": "Our lab check was on OH, water and small molecules on oxides, half of them on TiO₂. r²SCAN missed 14 measured shifts between two lines of one element in one sample by 0.30 eV on average, or 11% of their mean size (HSE06 by 0.31 eV and PBEsol by 0.29 eV), and by 1.1 at most, and had the right sign in 14 of the 14 of 0.2 eV or more. It missed 4 distances between lines of unlike elements by 0.34 eV on average, or 0.16% (HSE06 by 0.26 eV and PBEsol by 0.53 eV), and by 0.5 at most. That met our own marks. It had no case like this one, with such a species on this sort of substrate, so these values' errors may be larger. A transition metal's own line in a compound is less sure: r²SCAN missed 6 measured shifts of Ti, Cr, Fe and Co between gases by 0.45 eV on average, or 18% (HSE06 by 0.30 eV). The scale of Zr is set in a metallic crystal, and carries over to other materials less well. On such scales r²SCAN's binding energies of gases were off from measurements by -0.1 to +0.1 eV for Sn, -1.2 to -0.3 eV for Ti, -1.1 to -0.3 eV for Cr, +0.3 to +0.4 eV for Fe and +0.2 to +0.9 eV for Co (at most 0.3%), and no other element was tested. A distance between such a line and another element's has that error too, and shifts between like compounds should be surer. On the molecules by which we chose the PAW files, r²SCAN's shifts differed on average from those of all-electron PySCF, whose whole core relaxes, by 0.03 eV for O (2%; 8 molecules; 0.05 eV in the final-state part alone), 0.03 eV for F (3%; 8 molecules; 0.01 eV in the final-state part alone), 0.05 eV for C (1%; 10 molecules; 0.03 eV in the final-state part alone) and 0.05 eV for Zr (2%; 4 molecules; 0.05 eV in the final-state part alone). In tests on a few insulators and semiconductors, a line moved by 0.03 eV on average and 0.16 at most with the holes twice as far apart, at the same coverage (21 holes, in PBEsol); by 0.03 eV on average and 0.10 at most with a thicker slab (9 holes, in PBEsol); by 0.01 eV on average and 0.08 at most with a finer k-mesh (15 holes, in PBEsol); by 0.03 eV on average and 0.13 at most with a cutoff of 600 eV and exact projectors (9 holes, in r²SCAN). Between our thin slabs of one compound, the distance of the substrate's own lines from each other varies by up to about 0.4 eV (0.7 in SrTiO₃). No shift of a surface species from a free molecule was checked against measurements, and such a one also has the error of the face's vacuum level. The lines are for this coverage, and include the field of the species in the other cells. In three PBEsol tests outside metals, a quarter of the coverage moved a line by 0.14 to 0.37 eV, or 14 to 27% of the species' change to the vacuum level. A line also depends on its structure: bonds 0.02 Å shorter moved one molecule's Hf 4f by 0.22 eV.", "substrate": {"about": "Its own lines are of a hole on one atom near the clean slab's middle, which is only 4 Å under its outermost atoms, moved by their initial-state shifts to the mean of that element's atoms there.", "binding_energy_eV": {"Zr 3d5/2": {"r²SCAN": 186.73, "HSE06": 186.76, "PBEsol": 186.43}, "O 1s": {"r²SCAN": 535.15, "HSE06": 535.18, "PBEsol": 535.34}}, "standard_deviation_of_those_atoms'_levels_in_r²SCAN_eV": {"Zr": 0.09, "O": 0.29}, "electronic_permittivity_in_the_slab's_middle_in_r²SCAN": 4.9, "change_of_the_vacuum_level_from_the_clean_face's_in_r²SCAN_eV": -0.2}, "lines": [{"line": "O 1s", "atom": "O1", "which_is": "O in C5HF6O2, bonded to C, and to Zr of the surface", "atoms_like_it_with_itself": 2, "bond_lengths_ang": {"C": [1.26], "surface Zr": [2.28]}, "height_over_the_clean_face's_outermost_heavy_atom_ang": 0.6, "binding_energy_eV": {"r²SCAN": 537.44, "HSE06": 537.4, "PBEsol": 537.45}, "shifts": [{"from": "the substrate's own line", "eV": {"r²SCAN": 2.29, "HSE06": 2.22, "PBEsol": 2.11}, "initial-state_part_in_r²SCAN_eV": 1.46, "final-state_part_in_r²SCAN_eV": 0.83}, {"from": "free Hhfac's O bonded to C", "eV": {"r²SCAN": -1.46, "HSE06": -1.51, "PBEsol": -1.5}, "initial-state_part_in_r²SCAN_eV": -0.02, "final-state_part_in_r²SCAN_eV": -1.44}], "in_r²SCAN": {"bader_charge_without_and_with_the_hole_e": [-1.24, -0.75], "species'_gain_of_bader_electrons_with_the_hole": 0.17, "correction_for_the_hole's_images_already_included_eV": 2.54}}, {"line": "F 1s", "atom": "F2", "which_is": "F in C5HF6O2, bonded to C", "atoms_like_it_with_itself": 6, "bond_lengths_ang": {"C": [1.36]}, "height_over_the_clean_face's_outermost_heavy_atom_ang": 2.1, "binding_energy_eV": {"r²SCAN": 693.26, "HSE06": 693.32, "PBEsol": 693.17}, "shifts": [{"from": "free Hhfac's F bonded to C (the mean of 6 such atoms, at 694.49 eV in r²SCAN, which lie from 694.41 to 694.63)", "eV": {"r²SCAN": -1.22, "HSE06": -1.21, "PBEsol": -1.28}, "initial-state_part_in_r²SCAN_eV": 0.09, "final-state_part_in_r²SCAN_eV": -1.31}], "in_r²SCAN": {"bader_charge_without_and_with_the_hole_e": [-0.66, 0.06], "species'_gain_of_bader_electrons_with_the_hole": 0.09, "range_of_the_like_atoms'_initial-state_shifts_from_this_one_eV": [-0.08, 0.35], "correction_for_the_hole's_images_already_included_eV": 2.72}}, {"line": "C 1s", "atom": "C3", "which_is": "C in C5HF6O2, bonded to O and 2 C", "atoms_like_it_with_itself": 2, "bond_lengths_ang": {"O": [1.25], "C": [1.4, 1.54]}, "height_over_the_clean_face's_outermost_heavy_atom_ang": 2.0, "doubt": "Its energy was slow to settle, probably as electrons drifted into a level that the hole pulls down. So every functional's value may include some or all of that transfer, and a measured line may be split, or lie higher. ", "binding_energy_eV": {"r²SCAN": 292.93, "HSE06": 293.27, "PBEsol": 292.8}, "shifts": [{"from": "free Hhfac's C bonded to O and 2 C (the mean of 2 such atoms, at 294.40 eV in r²SCAN, which lie from 294.33 to 294.47)", "eV": {"r²SCAN": -1.47, "HSE06": -1.34, "PBEsol": -1.52}, "initial-state_part_in_r²SCAN_eV": 0.1, "final-state_part_in_r²SCAN_eV": -1.57}], "in_r²SCAN": {"bader_charge_without_and_with_the_hole_e": [0.9, -0.23], "species'_gain_of_bader_electrons_with_the_hole": 0.27, "correction_for_the_hole's_images_already_included_eV": 2.59}}, {"line": "C 1s", "atom": "C4", "which_is": "C in C5HF6O2, bonded to 3 F and C", "atoms_like_it_with_itself": 2, "bond_lengths_ang": {"F": [1.32, 1.34, 1.36], "C": [1.54]}, "height_over_the_clean_face's_outermost_heavy_atom_ang": 2.6, "binding_energy_eV": {"r²SCAN": 297.73, "HSE06": 298.04, "PBEsol": 297.49}, "shifts": [{"from": "free Hhfac's C bonded to 3 F and C (the mean of 2 such atoms, at 298.93 eV in r²SCAN, which lie from 298.76 to 299.11)", "eV": {"r²SCAN": -1.2, "HSE06": -1.16, "PBEsol": -1.23}, "initial-state_part_in_r²SCAN_eV": -0.02, "final-state_part_in_r²SCAN_eV": -1.18}], "in_r²SCAN": {"bader_charge_without_and_with_the_hole_e": [1.86, 0.91], "species'_gain_of_bader_electrons_with_the_hole": 0.12, "range_of_the_like_atoms'_initial-state_shifts_from_this_one_eV": [0.0, 0.21], "correction_for_the_hole's_images_already_included_eV": 2.75}}, {"line": "C 1s", "atom": "C5", "which_is": "C in C5HF6O2, bonded to H and 2 C", "atoms_like_it_with_itself": 1, "bond_lengths_ang": {"H": [1.08], "C": [1.39, 1.4]}, "height_over_the_clean_face's_outermost_heavy_atom_ang": 2.5, "binding_energy_eV": {"r²SCAN": 290.31, "HSE06": 290.36, "PBEsol": 290.31}, "shifts": [{"from": "free Hhfac's C bonded to H and 2 C", "eV": {"r²SCAN": -1.48, "HSE06": -1.47, "PBEsol": -1.5}, "initial-state_part_in_r²SCAN_eV": -0.13, "final-state_part_in_r²SCAN_eV": -1.35}], "in_r²SCAN": {"bader_charge_without_and_with_the_hole_e": [-0.01, -1.24], "species'_gain_of_bader_electrons_with_the_hole": 0.16, "correction_for_the_hole's_images_already_included_eV": 2.68}}, {"line": "Zr 3d5/2", "atom": "Zr6", "which_is": "surface Zr bonded to 6 O, and to O of the species", "atoms_like_it_with_itself": 2, "bond_lengths_ang": {"O": [2.03, 2.14, 2.14, 2.17, 2.19, 2.23], "species O": [2.28]}, "height_over_the_clean_face's_outermost_heavy_atom_ang": -1.4, "binding_energy_eV": {"r²SCAN": 186.84, "HSE06": 186.88, "PBEsol": 186.52}, "shifts": [{"from": "the substrate's own line", "eV": {"r²SCAN": 0.11, "HSE06": 0.12, "PBEsol": 0.1}, "initial-state_part_in_r²SCAN_eV": 0.06, "final-state_part_in_r²SCAN_eV": 0.05}], "in_r²SCAN": {"bader_charge_without_and_with_the_hole_e": [2.65, 2.7], "range_of_the_like_atoms'_initial-state_shifts_from_this_one_eV": [0.0, 0.07], "correction_for_the_hole's_images_already_included_eV": 2.22}}, {"line": "O 1s", "atom": "O7", "which_is": "surface O bonded to H and 2 Zr", "atoms_like_it_with_itself": 1, "bond_lengths_ang": {"H": [0.97], "Zr": [2.18, 2.21]}, "height_over_the_clean_face's_outermost_heavy_atom_ang": 0.1, "binding_energy_eV": {"r²SCAN": 536.68, "HSE06": 536.71, "PBEsol": 536.7}, "shifts": [{"from": "the substrate's own line", "eV": {"r²SCAN": 1.53, "HSE06": 1.53, "PBEsol": 1.36}, "initial-state_part_in_r²SCAN_eV": 0.4, "final-state_part_in_r²SCAN_eV": 1.13}], "in_r²SCAN": {"bader_charge_without_and_with_the_hole_e": [-1.31, -0.82], "correction_for_the_hole's_images_already_included_eV": 2.34}}], "agreement_of_the_functionals": {"shifts_whose_sign_they_agree_on": 7, "shifts_whose_sign_they_disagree_on": 0, "other_shifts_within_0.1_eV_of_zero_in_one_or_more": 1, "their_mean_span": "0.10 eV, or 7% of the shifts' mean size"}, "clean_face's_top_atoms'_binding_energies_in_r²SCAN_eV": ["O bonded to 2 Zr, 0.0 Å deep: 534.21", "Zr bonded to 6 O, 1.4 Å deep: 186.75", "O bonded to 3 Zr, 0.4 Å deep: 534.88", "Zr bonded to 7 O, 1.4 Å deep: 186.50", "O bonded to 4 Zr, 2.1 Å deep: 535.05", "O bonded to 3 Zr, 0.9 Å deep: 534.73", "O bonded to 3 Zr, 2.5 Å deep: 534.99"], "structure": {"about": "In Å, with z along the outward normal. The atoms with lines are numbered, and the rest of the species and the slab's nearest atoms follow.", "cell_ang": [[11.97, 0.0, 0.0], [-4.981, 11.115, 0.0], [0.0, 0.0, 23.0]], "atoms": ["O1 0.00 0.00 0.00", "F2 -3.69 -2.57 1.49", "C3 -2.47 -0.55 1.41", "C4 -3.62 -1.34 2.07", "C5 -1.18 -0.75 1.91", "Zr6 -0.27 -1.13 -1.96", "O7 -1.36 3.01 -0.49", "C -0.05 -0.38 1.20", "O -2.79 0.20 0.46", "F -4.79 -0.74 1.91", "F -3.41 -1.54 3.37", "C 1.31 -0.51 1.91", "F 1.72 -1.78 1.93", "F 2.25 0.21 1.25", "F 1.28 -0.07 3.16", "H -1.06 -1.22 2.88", "H -1.68 2.25 0.02", "O -2.18 -1.67 -1.52", "O 0.98 0.43 -2.72", "O 0.14 -3.15 -2.52", "O -0.65 -1.25 -4.10", "Zr -2.92 4.08 -1.57", "O 1.73 -1.65 -1.22", "Zr -0.12 2.25 -2.15", "O -1.49 0.73 -2.11", "Zr -3.45 0.10 -1.68", "O -1.84 3.39 -3.08", "Zr 2.84 0.30 -1.41", "O -1.50 5.66 -1.41", "O -4.05 2.26 -1.12", "O -4.65 -1.51 -1.07", "O 4.40 -0.58 -0.57", "O 1.67 2.25 -1.06", "Zr -3.51 -3.35 -1.48", "O -1.97 -4.25 -0.58", "O 0.82 4.22 -2.53", "Zr 0.47 -3.09 -4.62", "Zr 0.65 0.35 -4.88", "O 1.79 -1.51 -4.78", "Zr 2.22 -3.62 -1.74"]}, "run_times": ["the ground state of a slab in VASP, in PBEsol and then r²SCAN and then HSE06, with its answer to a field (123 atoms): 3,017 s on 16 vCPUs (AMD EPYC).", "a core hole of a slab in VASP, in PBEsol and then r²SCAN and then HSE06, 7 runs (123 atoms): 1,473 to 2,298 s each on 16 vCPUs (AMD EPYC, Intel Xeon)."]}